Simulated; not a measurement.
{"formula": "Sc2RuPt3Si4", "space_group": "P-4m2", "property": "Mössbauer parameters", "of": {"nucleus": "99Ru"}, "method": {"name": "r²SCAN", "program": "dft", "known_error": "In our tests its isomer shifts missed 11 measured ones by 0.06 mm/s on average, of a range of 1.9."}, "notes": ["The parameters are for atoms at rest. Velocities are for the γ ray of 89.4 keV. The coupling is eQVzz, for the excited level's tabulated quadrupole moment Q of +231 mb (Stone, IAEA, INDC(NDS)-0833, 2021).", "The isomer shift is against Ru metal, from the density at the nucleus by a straight line that is fitted to the measured shifts of 11 sites. Four of those are complex ions, which we calculated in salts of our own choice. We haven't compared this nucleus's calculated couplings with measured ones.", "Spin–orbit coupling is left out, which can move the gradients at and beside Pt. In our tests it moved some heavy elements' by next to nothing, and Bi's in Bi₂Se₃ by over half."], "structure": {"cell": {"a": 4.009, "c": 9.991}, "sites": [["Sc", "2g", 0, 0.5, 0.2452], ["Ru", "1a", 0, 0, 0], ["Pt", "1b", 0.5, 0.5, 0], ["Pt", "2g", 0, 0.5, 0.6342], ["Si", "1c", 0.5, 0.5, 0.5], ["Si", "1d", 0, 0, 0.5], ["Si", "2g", 0, 0.5, 0.8691]], "relaxed_in": "r²SCAN", "starting_structure": "a calculated one from the Alexandria database"}, "values": {"sites": {"Ru": {"isomer_shift_mm_per_s": -0.36, "quadrupole_coupling_mm_per_s": 0.04, "Vzz_1e21_V_per_m2": 0.47, "asymmetry": 0, "Vzz_axis": "along c"}}}, "ground_state": {"method": "r²SCAN", "program": "dft", "energy_above_hull_meV_per_atom": 42, "magnetic_order": "none"}, "notes_on_the_results": {"notes": ["By Löwdin's projections, Ru's d orbitals hold 7.59 electrons, and dxy + dx²−y² − (dxz + dyz)/2 − dz² is −0.19, with z along the axis of Vzz. These counts move charge from anions to cations, so they compare only between sites with like neighbours, and to about 0.03 electron. A positive imbalance makes Vzz more positive, but uneven p orbitals, which aren't counted, often outweigh it."]}, "run_times": {"this_property": ["r²SCAN single point with electric field gradients (10 atoms, 2,400 k-points): 18 s on 16 vCPUs (AMD EPYC).", "r²SCAN single point with electric field gradients (10 atoms, 1,152 k-points): 31 s on 4 vCPUs (AMD EPYC).", "r²SCAN single point (10 atoms, 576 k-points): 31 s on 4 vCPUs (AMD EPYC).", "Together these used 8.9 vCPU-minutes."]}}